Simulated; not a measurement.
{"formula": "Na2Mo2O5(SeO3)2", "space_group": "C2/c", "property": "band gap", "method": {"name": "HSE06, without phonons or spin–orbit coupling, but for the values that name the coupling", "program": "dft", "known_error": "In our tests on 25 oxides of early transition metals to which it gave 2 to 4 eV, HSE06 missed the measured gap, mostly an edge of absorption, by 0.4 eV on average, and was usually too wide."}, "notes": ["HSE06's band edges were sought on its k-mesh, at points where the ground state's bands lie at or near their edges, and where its own levels pointed to a narrower gap. So a place that symmetry doesn't fix is usually taken from those bands, and is only rough.", "Coordinates of k are in the reciprocal axes of the conventional cell."], "structure": {"cell": {"a": 16.55, "b": 6.474, "c": 9.413, "beta": 114.66}, "sites": [["Na", "4c", 0.25, 0.25, 0], ["Na", "4e", 0, 0.7416, 0.25], ["Mo", "8f", 0.1019, 0.2189, 0.2245], ["Se", "8f", 0.1675, 0.2545, 0.6107], ["O", "4e", 0, 0.1202, 0.25], ["O", "8f", 0.0566, 0.2631, 0.0279], ["O", "8f", 0.1072, 0.4602, 0.306], ["O", "8f", 0.1222, 0.1062, 0.7077], ["O", "8f", 0.1776, 0.0969, 0.4763], ["O", "8f", 0.2263, 0.2403, 0.2363]], "relaxed_in": "r²SCAN", "starting_structure": "a calculated one from the Materials Project"}, "values": {"band_gap_eV": 3.92, "gap_type": "indirect, but nearly direct", "valence_top_at": "Γ", "conduction_bottom_at": "near k = (0, 0.42, 0)", "least_direct_gap_eV": 3.94, "least_direct_gap_at": "near k = (0.19, 0, −0.03)", "band_gap_with_spin_orbit_eV": 3.91}, "ground_state": {"method": "r²SCAN", "program": "dft", "energy_above_hull_meV_per_atom": 0, "band_gap_eV": 2.92, "magnetic_order": "none"}, "notes_on_the_results": {"notes": ["The gap with spin–orbit coupling is HSE06's, less the 0.01 eV that the coupling takes from the gap in r²SCAN on this structure."]}, "run_times": {"this_property": ["HSE06 single point with band energies (34 atoms, 30 k-points, bands at 8 k-points): 43 s on 32 vCPUs (Intel Xeon).", "r²SCAN+SOC single point with band energies (34 atoms, 24 k-points, with a search for the band edges over many further k-points): 31 s on 16 vCPUs (AMD EPYC).", "Together these used 31 vCPU-minutes.", "Of these, the runs added for a study of the band edges with spin–orbit coupling (methods run: r²SCAN+SOC) used 8.3 vCPU-minutes.", "A calculation may also rest on runs that weren't added for it."]}}